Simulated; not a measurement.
{"formula": "CsNaGa2H8", "space_group": "R-3", "property": "relaxed structure and formation energy", "method": {"name": "r²SCAN", "program": "dft", "known_error": "On compounds other than oxides and halides in our tests, it missed measured formation enthalpies by 0.06 eV per atom and volumes by 1.6% on average. Its competing phases and elements may have used any of our builds. Put on one zero, their energies agreed within 0.13 meV per atom in nine of ten, but about one magnetic run in fifty ended in another state."}, "notes": ["A learned potential took the relaxation's first steps, and DFT finished it. No distortion of lower symmetry was looked for, except any that an order of spins or orbitals brings, so the crystal may be unstable against one.", "The hull is built from a list of measured and predicted phases of these elements, in the same method. Most of those were relaxed by a learned potential and then loosely by DFT, which in a few left the potential's cell as it was.", "The formation energy leaves out zero-point energy, which matters with so much hydrogen.", "A label such as H1 counts that element's sites, in the structure's order.", "The formation energy is relative to bcc Cs, bcc Na, α-Ga and H₂ molecules.", "Our list of phases has no other structure of this formula, so none was compared.", "The gap in r²SCAN is typically 20 to 30% too narrow, by our tests."], "structure": {"cell": {"a": 5.307, "c": 24.59}, "sites": [["Cs", "3a", 0, 0, 0], ["Na", "3b", 0, 0, 0.5], ["Ga", "6c", 0, 0, 0.2417], ["H", "6c", 0, 0, 0.3066], ["H", "18f", 0.0114, 0.2898, 0.2224]], "relaxed_in": "r²SCAN", "before_relaxation": {"source": "a calculated one, made by putting other elements into a structure from the Materials Project or the Crystallography Open Database and relaxing it with the learned potential PET-OMat", "space_group": "R-3", "cell": {"a": 5.331, "c": 25.812}, "sites": [["Cs", "3a", 0, 0, 0], ["Na", "3b", 0, 0, 0.5], ["Ga", "6c", 0, 0, 0.2406], ["H", "6c", 0, 0, 0.3031], ["H", "18f", 0.0186, 0.2942, 0.2219]]}}, "values": {"formation_energy_eV_per_atom": -0.217, "energy_above_hull_meV_per_atom": 5, "cohesive_energy_eV_per_atom": 2.39, "band_gap_eV": 5.55, "gap_is_direct": false, "least_direct_gap_eV": 5.75, "density_g_per_cm3": 2.52, "volume_Å3_per_atom": 16.66, "magnetic_order": "none", "dimensions_of_bonding": 3, "is_polar": false, "nearest_neighbours_Å": {"Ga–H": 1.58, "Na–H": 2.32, "Cs–H": 3.13}, "neighbours": {"Cs": "12 H (6 at 3.13 and 6 at 3.36 Å)", "Na": "6 H at 2.32 Å [NaH₆ octahedron]", "Ga": "4 H (3 at 1.58 and 1 at 1.59 Å) [GaH₄ tetrahedron]", "H1": "1 Ga at 1.59 Å and 3 Cs at 3.13 Å", "H2": "1 Ga at 1.58 Å, 1 Na at 2.32 Å and 1 Cs at 3.36 Å"}, "shortest_distances_of_other_pairs_Å": {"Na–Ga": 3.58, "Cs–Ga": 3.8}, "lowest_mixture_of_other_formulas": [{"formula": "CsGaH4", "space_group": "Pnma", "share_of_atoms": 0.5, "formation_energy_eV_per_atom": -0.278, "structure_is_from": "the Materials Project"}, {"formula": "NaGaH4", "space_group": "Cmcm", "share_of_atoms": 0.5, "formation_energy_eV_per_atom": -0.165, "structure_is_from": "the Materials Project"}], "energy_above_that_mixture_meV_per_atom": 5}, "notes_on_the_results": {"notes": ["Through its 6 H, Na shares corners with 6 Ga. Through its 4 H, Ga shares corners with 3 Na. That count leaves out Cs.", "No moments survive from a start with parallel spins.", "The band gap is indirect, from a point near k = (0, 0.17, 0.33) to the zone-boundary point k = (0, 0.5, 1). The least direct gap lies at a point near k = (0.42, −0.41, 0.99). Here k is in the reciprocal axes of the conventional cell."]}, "run_times": {"relaxation_and_ground_state": ["r²SCAN single point, 2 runs (12 atoms): 4 s (49 k-points, spin-polarised) and 9 s (196 k-points) on 4 vCPUs.", "r²SCAN relaxation (12 atoms, 49 k-points, 5 steps): 5 s on 16 vCPUs (AMD EPYC).", "r²SCAN single point with band energies, 3 runs (12 atoms, 49 k-points): from 4 s (bands at 15 k-points) to 12 s (bands at 22 k-points) on 4 vCPUs, summing to 24 s.", "Together these used 3.8 vCPU-minutes."]}}